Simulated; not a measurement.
{"formula": "YNb2Fe2", "space_group": "I4/mmm", "property": "magnetic ordering temperature, exchange couplings and magnons", "method": {"name": "r²SCAN linear response, with a classical Monte Carlo", "program": "The DFT code and UppASD 6.0.2"}, "notes": ["The spins are turned slightly, with all the electrons free to relax, and the energy is mapped on E = −Σ J e·e over pairs of unit vectors, so a positive J favours parallel spins.", "The model leaves out anisotropy, which can hold a collinear order against a small gain.", "The Curie–Weiss temperature is much rougher than an ordering temperature, and can have the wrong sign where couplings compete.", "A coupling's neighbours are the number of such pairs that an atom of its first site has, on average.", "The remaining notes are on the crystal's structure and ground state.", "r²SCAN puts the magnetic metals Cr, Fe and Co too low in energy beside many of their compounds, so one that has been made can seem unstable, most of all where that element is among its competing phases.", "r²SCAN can give a metal moments that are too large, or that the real one lacks, and can choose the wrong order."], "caution": "Some of these results are doubtful; see the notes after them.", "structure": {"cell": {"a": 4.256, "c": 9.992}, "sites": [["Y", "2a", 0, 0, 0], ["Nb", "4d", 0, 0.5, 0.25], ["Fe", "4e", 0, 0, 0.3864]], "relaxed_in": "r²SCAN", "starting_structure": "a calculated one from the Alexandria database"}, "values": {"neel_temperature_K": null, "mean_field_temperature_K": null, "curie_weiss_temperature_K": -475, "model_keeps_the_order": false, "magnon_bandwidth_meV": null, "mean_spins_by_hirshfeld_partitioning_μB": {"Fe": 1.46}, "chief_couplings": [{"pair": "Fe–Fe", "distance_Å": 2.27, "neighbours": 1, "spins": "opposed", "J_meV": -19.3}, {"pair": "Fe–Fe", "distance_Å": 4.06, "neighbours": 4, "spins": "opposed", "J_meV": -24.3}, {"pair": "Fe–Fe", "distance_Å": 4.82, "neighbours": 4, "spins": "opposed", "J_meV": 1.7}, {"pair": "Fe–Fe", "distance_Å": 5.83, "neighbours": 8, "spins": "parallel", "J_meV": -6.3}, {"pair": "Fe–Fe", "distance_Å": 6.02, "neighbours": 4, "spins": "parallel", "J_meV": 5.9}, {"pair": "Fe–Fe", "distance_Å": 7.72, "neighbours": 1, "spins": "opposed", "J_meV": -5.9}, {"pair": "Fe–Fe", "distance_Å": 7.86, "neighbours": 4, "spins": "opposed", "J_meV": -4.3}]}, "ground_state": {"method": "r²SCAN", "program": "dft", "energy_above_hull_meV_per_atom": 181, "magnetic_order": "antiferromagnetic"}, "notes_on_the_results": {"notes": ["The state that began with all its spins parallel has lost its moments, and lies 37 meV per spin above this order in r²SCAN, which is far less than parallel spins do in the model. So its spins don't follow the model, and none of these values can be relied on.", "In this calculation it is a metal. The spins of Fe are given the atoms' own moments, by Hirshfeld's partitioning, since the DFT code's figure for the moment that turns with each is much smaller, or of the other sign. The magnons depend on that choice, and are rough.", "All of one atom's couplings add up to: Fe +94.8 meV. In such a sum each counts as positive where it favours this order. The model fades them out between 12 and 24 Å, and each sum is of the faded ones, though the chief couplings are given whole. In the model, parallel spins lie 109 meV per spin above this order, with the structure held.", "Cooled in UppASD, the model ends in another collinear order, 50 meV per spin below this order. That gain is 51.4% of the cooled state's energy. In that state the Fe–Fe pairs at 2.27 Å that are opposed in this order have a mean cosine of +1.00, and the Fe–Fe pairs at 5.83 Å that are parallel in this order have a mean cosine of −1.00.", "In a classical Monte Carlo (UppASD) the cooled state orders at 662 K, against 755 K in mean field. Since that state isn't the collinear order that was calculated, neither of its temperatures is given as a value. Couplings from small turns may not hold so far from the calculated order, so they suggest only that turning some spins would lower it.", "The response is on a k-mesh of 1,024 points, with a smearing of 0.1 eV.", "A metal's distant couplings converge slowly. In our test on 142 metals of up to 16 atoms, by the force theorem, a k-mesh 1.5 times as fine, with the couplings faded out by 36 Å, changed the mean-field temperature by a median 1%. It changed those stiffnesses and magnon speeds that we would give as values by a median 3%, and one in ten by over 14%, and it reversed the order's stability against small turns in 9 of the metals."]}, "run_times": {"this_property": ["r²SCAN single point (5 atoms, 200 k-points, spin-polarised, light settings): 10 s on 4 vCPUs (AMD EPYC).", "r²SCAN single point with exchange couplings (5 atoms, 1,024 k-points, spin-polarised): 5.0 min on 8 vCPUs (Intel Xeon).", "UppASD, classical Heisenberg Monte Carlo temperature scan with the model's ground state (2 spins and 1,265 couplings per cell, supercells of some thousands of spins): 5.4 min on 4 vCPUs (AMD EPYC).", "Together these used 62 vCPU-minutes."]}}